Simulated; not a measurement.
{"formula": "As2O5", "space_group": "P2_12_12_1", "property": "relaxed structure and ground state", "method": {"name": "HSEsol", "program": "dft", "in_general": "The crystal is relaxed with density functional theory in a plane-wave PAW code, using HSEsol, a hybrid of PBEsol with a quarter of exact exchange at short range, with spin. DFT starts from a learned potential's guess (PET-MAD or PET-OMat) where that lies near the starting structure, and from the starting structure too where the guess goes far. A few collinear magnetic orders are tried wherever a moment survives, and the relaxation keeps the starting symmetry unless such an order lowers it. All this is at 0 K, for perfectly ordered crystals, without zero-point energy, spin–orbit coupling, a Hubbard U or long-range dispersion forces. Here r²SCAN relaxes each crystal first and searches its magnetic orders. HSEsol then relaxes it again on a coarser k-mesh, and its energy is corrected to the usual mesh by the change that r²SCAN shows between the two. In HSE06, where we tested it, that leaves an error of about 2 meV per atom in an insulator, and up to 20 in a metal. Where both functionals give a crystal no moments and a gap of over 0.15 eV, and r²SCAN shows that the coarser mesh displaces its structure, that is corrected in the same way.", "caveats": ["HSEsol keeps HSE06's screening length, which HSE06's authors chose partly by its agreement with 13 solids' measured band gaps, and this crystal may have been among them."]}, "structure": {"cell": {"a": 4.605, "b": 8.434, "c": 8.627}, "sites": [["As", "4a", 0.1161, 0.0329, 0.284], ["As", "4a", 0.1224, 0.6527, 0.902], ["O", "4a", 0.0478, 0.006, 0.4743], ["O", "4a", 0.0995, 0.314, 0.5413], ["O", "4a", 0.1362, 0.1066, 0.7531], ["O", "4a", 0.1725, 0.5182, 0.3316], ["O", "4a", 0.2111, 0.2234, 0.2538]], "relaxed_in": "HSEsol", "starting_structure": "a measured one from the Crystallography Open Database", "before_relaxation": {"space_group": "P2_12_12_1", "cell": {"a": 4.626, "b": 8.45, "c": 8.646}, "sites": [["As", "4a", 0.116, 0.0326, 0.2836], ["As", "4a", 0.1216, 0.6525, 0.9015], ["O", "4a", 0.05, 0.0061, 0.4743], ["O", "4a", 0.0951, 0.3166, 0.5403], ["O", "4a", 0.1329, 0.1061, 0.7547], ["O", "4a", 0.1683, 0.5155, 0.3324], ["O", "4a", 0.2112, 0.2257, 0.251]]}}, "values": {"volume_Å3_per_atom": 11.97, "density_g_per_cm3": 4.56, "formation_energy_eV_per_atom": -1.226, "band_gap_eV": 3.99, "least_direct_gap_eV": 3.99, "magnetic_order": "none"}, "measured": ["Measured at an unlisted temperature: a = 4.626 Å, b = 8.450 Å and c = 8.646 Å (Jansen, Angewandte Chemie, 1977; COD 9012846). The relaxed volume is 0.9% smaller. In the measured cell, the relaxed fractional coordinates put every atom within 0.04 Å of its measured place."], "notes_on_the_results": {"notes": ["Relaxed As₂O₅: space group P2_12_12_1, 28 atoms in the primitive cell, 11.97 Å³ per atom, 4.56 g/cm³", "Neighbours: As1 has 4 O (1 at 1.66, 1 at 1.67 and 2 at 1.69 Å) [AsO₄ tetrahedron, angles 101 to 118°]. As2 has 6 O at 1.77 to 1.83 Å [AsO₆ octahedron, angles 83 to 96°]. O1, O2, O3, O4 and O5 have 2 As at 1.66 to 1.83 Å (123 to 136° apart).", "Formation energy: −1.226 eV per atom, from black As (space group Cmce; HSEsol puts this form 19 meV per atom lower than grey As) and O₂ molecules.", "Magnetism: no moments.", "r²SCAN had relaxed the crystal to 12.24 Å³ per atom.", "Band gap (HSEsol): 3.99 eV, direct, at Γ. On this structure r²SCAN's gap is 2.78 eV, and direct."]}, "run_times": {"this_calculation": ["r²SCAN single point, 3 runs (28 atoms): from 9 s (108 k-points) to 14 s (45 k-points, spin-polarised) on 16 vCPUs (AMD EPYC), summing to 35 s.", "r²SCAN single point (28 atoms, 16 k-points): 13 s on 4 vCPUs (AMD EPYC).", "r²SCAN relaxation (28 atoms, 45 k-points, 6 steps): 14 s on 16 vCPUs (AMD EPYC).", "HSEsol relaxation (28 atoms, 16 k-points, 6 steps): 16 min on 16 vCPUs (Intel Xeon).", "r²SCAN single point with band energies (28 atoms, 45 k-points, bands at 52 k-points): 10 s on 16 vCPUs (AMD EPYC).", "r²SCAN single point with band energies (28 atoms, 45 k-points, bands at 4 k-points): 22 s on 4 vCPUs (AMD EPYC).", "HSEsol single point (28 atoms, 45 k-points): 59 s on 16 vCPUs (AMD EPYC).", "Together these used 4.9 vCPU-hours."]}}